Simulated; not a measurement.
{"property": "capture of carriers at a defect's level", "host": "β-Si₃N₄", "formula": "Si3N4", "space_group": "P6_3/m", "defect": "O on a site of N next to Si on a site of N", "symbol": "O_N–Si_N", "level": "(+1/0)", "lies_on": "site 1 of N's 2 kinds (3 Si at a mean 1.73 Å in the crystal) and site 2 of N's 2 kinds (3 Si at a mean 1.74 Å in the crystal)", "method": "Every value is calculated by DFT, and not measured, in our plane-wave PAW DFT code. Each is under its method's name: the screened hybrid HSE06; DD-r²SCAN, which is r²SCAN with a share of 1/ε∞ = 0.248 of unscreened exact exchange; the middle-range hybrid HISS; or plain r²SCAN, whose gap is too narrow. The cell has 168 sites, on r²SCAN's lattice, with one mean-value k-point and smooth cutoffs centred on 510 eV (HSE06 and HISS) and 540 eV (DD-r²SCAN and r²SCAN). Each charge's start came from a search of many sites, shapes and spins in r²SCAN and HSE06, on an earlier build. HSE06 relaxed those starts. To find two states that a downhill path joins, one charge's structure is then given the other charge and relaxed. Each method relaxed both states at those spins, and followed each along the line through the minima, with closed shells kept unpolarised. Lower electronic states were searched for at both minima's structures, and not at the other points. The points take a looser SCF tolerance than the default, which moved a test's energy by under 0.2 meV. Where the carrier leaves its orbital on the defect, the difference of the two curves is extended as a straight line. Levels have Kumagai and Oba's correction (Phys. Rev. B 89, 195205), and count from that method's own band edges. The ions beyond the cell are added, as a second vibration that a point charge displaces, to the relaxation energies, Huang–Rhys factors, light, barriers and cross-sections. Cross-sections follow Alkauskas, Yan and Van de Walle (Phys. Rev. B 90, 075202), on each method's anharmonic curves. All take HSE06's electron–phonon coupling with the bands within 26 meV of the edge, uncorrected for the cell's charge, and a point charge's Sommerfeld factor at HSE06's harmonic mean mass. That analysis is by our own code. There is no spin–orbit coupling, dispersion term, vibrational entropy or narrowing of the gap by vibrations.", "lab_check": {"result": "This kind missed most of the marks that were set before it was compared with measurements. Only its levels passed. The figures are HSE06's, mostly for Si, Ge and GaN, and no gate oxide or silicon nitride was checked.", "levels": "Passed in HSE06 and DD-r²SCAN, and missed in the other two. 55 of 57 were found, and missed by 0.13 eV on average (10% of the gap), and by up to 0.67. DD-r²SCAN's missed by 0.13, HISS's by 0.18 and r²SCAN's by 0.28. Differences within a host missed by 0.14 eV, which is 90% of their mean size, though those over 0.2 eV had the right sign in 93% of pairs. The only three in oxides (Ga₂O₃ and ZnO) were all about 0.4 eV too shallow (34 to 71% of their depth). HSE06's gaps of GaN and AlN are 8% too narrow, and the other hybrids' 5 to 16% too wide. Oxides' gaps may be further off.", "relaxation_energies": "Missed. 20 were too large by 0.17 eV on average (53% of the measured mean), as an offset and not a factor, and the other hybrids' were larger still. In GaN about 0.07 eV of that comes from how the measured ones are defined. Changes within a host were good to 28%, and those over 0.1 eV had the right sign in 96% of pairs. Ten phonon energies were 37% too low, largely as they leave out the ions beyond the cell.", "light": "Missed. All 16 energies were too low, by 0.45 eV on average (17%; DD-r²SCAN's missed by 12% and HISS's by 11%) and by up to 1.3 in ZnO, though changes over 0.2 eV within a host all had the right sign. Ten widths in GaN were within 11% on average, but their order was unreliable.", "cross_sections": "Missed badly. 30 of 44 got a value. The 16 that release under three times their relaxation energy were off by a median factor of 10, and by up to 10⁵. The other 14 were off by a median factor of about 6,000, and by up to 10¹⁰ or more, nearly all too low, as were all 7 at attractive centres.", "barriers": "Missed. The cross-sections' own had a value for only 11, which missed by 0.02 eV on average, or as much as their size. Of the 16 classical barriers on the curves, 8 were under 0.1 eV, and the rest were 0.12 to 2.3 eV. So a high barrier or a small cross-section here doesn't show that the real capture is slow."}, "known_error": "A random sample, of 69 levels of 25 defects, was repeated in HSE06 in a cell about twice as large, at one k-point. In gaps over 2 eV the levels moved by 0.3% of the gap on average, the relaxation energies by 1.5% of their mean and the barriers by 5% of theirs. In narrower gaps those were 1.3%, 7% and 27%, the last mostly in a few cases. Cross-sections typically moved under twofold, but at worst by over 10⁵ (in Ge). By the later, fuller set of those repeats, about one in nine distances between the minima, and one in seven Huang–Rhys factors, moved by 10% or more. Searching 26 crossings in all coordinates changed their barriers by about 20% of their mean, and lowered 5 by over 0.1 eV. In a small cell, VASP's HSE06 repeated 172 sums of the two relaxation energies to 0.3% of their mean in the wider gaps, and to 0.5% in the narrower. In one more it ended in another electronic state, and was 55% higher. A barrier that rests on an extended curve is rough. Searching 61 defects again, with three times the random moves, found a lower state at 7 of their 183 stable charges (4%).", "definitions": "Q is the mass-weighted distance along the straight line from the higher charge's minimum (x = 0) to the lower's (x = 1). A charge's relaxation energy is its energy at the other's structure above its own minimum. Its phonon energy is from the cell's curvature along Q about that minimum, and its Huang–Rhys factor counts the phonons in its relaxation. A barrier on the curves is the least classical energy at which the two states meet, with the carrier at its band's edge. Tunnelling or a crossing off the line can make a real activation energy far lower, and a repulsive centre's field adds to it. Marcus's is (released − λ)²/4λ, for the mean relaxation energy λ, where the two are within twofold. A capture is inverted if it releases more than the final charge's relaxation energy. Light's energies are vertical ones, between the level and that band's edge. They're given where they lie in the gap and both charges keep the carrier on the defect, and don't show that it glows. A width is at half height, for a Gaussian. It takes one vibration along the line for all those in the cell, and so is narrower than they would give wherever soft and stiff ones both take part. A cross-section is for direct capture by many phonons alone, into one final structure, and is the coefficient over √(3kT/m), with the density-of-states mass. It leaves out capture through excited or hydrogen-like states, other vibrations, Auger capture and light, so a real one can be far larger. The carrier is taken to be in its band, though many oxides trap holes by themselves. A host's atom between the sites, with an empty site beside it, has sometimes just swung aside by about 1 Å, with its bonds whole. A small v is a vacancy.", "notes_with_values_in_HSE06_unless_they_name_another_method": ["Some of these results are doubtful; see the notes after them."], "band_gap_eV": {"HSE06": 5.77, "DD-r²SCAN": 6.95, "HISS": 6.62, "r²SCAN": 4.99}, "level_above_valence_band_eV": {"HSE06": 2.02, "DD-r²SCAN": 2.68, "HISS": 2.61, "r²SCAN": 1.48}, "distance_between_the_minima_u½Å": {"HSE06": 2.83, "DD-r²SCAN": 3.2, "HISS": 3.42, "r²SCAN": 2.77}, "longest_move_of_an_atom_Å": {"HSE06": 0.28, "DD-r²SCAN": 0.34, "HISS": 0.37, "r²SCAN": 0.28}, "part_of_each_relaxation_energy_from_ions_beyond_the_cell_eV": 0.21, "states": [{"charge": 1, "net_spin_μB": 1, "structure_in_HSE06": "One O lies on a 3-fold site of N, with 3 Si at 1.71 to 1.84 Å. One Si lies 0.37 Å from a 3-fold site of N, with 3 Si at 2.12 to 2.13 Å. Those two atoms are 2.76 Å apart.", "relaxation_energy_eV": {"HSE06": 1.2, "DD-r²SCAN": 1.35, "HISS": 1.46, "r²SCAN": 1.1}, "phonon_energy_meV": {"HSE06": 33, "DD-r²SCAN": 32, "HISS": 33, "r²SCAN": 32}, "Huang_Rhys_factor": {"HSE06": 32.0, "DD-r²SCAN": 37.0, "HISS": 40.0, "r²SCAN": 29.0}}, {"charge": 0, "net_spin_μB": 0, "structure_in_HSE06": "One O lies 0.34 Å from a 3-fold site of N, with 3 Si at 1.65 to 2.09 Å. One Si lies 0.64 Å from a 3-fold site of N, with 4 Si at 2.11 to 2.35 Å and 1 O at 2.66 Å. Those two atoms are 2.66 Å apart.", "relaxation_energy_eV": {"HSE06": 1.29, "DD-r²SCAN": 1.34, "HISS": 1.4, "r²SCAN": 1.24}, "phonon_energy_meV": {"HSE06": 41, "DD-r²SCAN": 40, "HISS": 40, "r²SCAN": 41}, "Huang_Rhys_factor": {"HSE06": 28.0, "DD-r²SCAN": 30.0, "HISS": 32.0, "r²SCAN": 27.0}}], "electron_capture": {"reaction": "O_N–Si_N(+1) + e⁻ → O_N–Si_N(0)", "centre": "attractive", "energy_released_eV": {"HSE06": 3.75, "DD-r²SCAN": 4.27, "HISS": 4.02, "r²SCAN": 3.51}, "barrier_on_the_curves_eV": {"HSE06": "over 2.5", "DD-r²SCAN": "over 2.5", "HISS": "over 2.5", "r²SCAN": "over 2.5"}, "Marcus's_barrier_eV": {"HSE06": 1.26, "DD-r²SCAN": 1.59, "HISS": 1.18, "r²SCAN": 1.17}, "emitted_light_eV": {"HSE06": 2.46, "DD-r²SCAN": 2.93, "HISS": 2.62, "r²SCAN": 2.27}, "its_width_at_0_K_eV": {"HSE06": 0.54, "DD-r²SCAN": 0.51, "HISS": 0.5, "r²SCAN": 0.53}, "absorbed_light_that_frees_the_carrier_eV": {"HSE06": 4.94, "DD-r²SCAN": 5.62, "HISS": 5.47, "r²SCAN": 4.62}, "doubts_on_the_cross_section": "An attractive centre often captures much faster through its hydrogen-like states.", "direct_multiphonon_cross_section_at_300_K_cm²": {"HSE06": 7.8e-24, "DD-r²SCAN": "under 1e-24", "HISS": "under 1e-24", "r²SCAN": 1.9e-22}, "in_HSE06": {"coupling_eV_per_u½Å": 0.15, "coupling_taken_at": "O_N–Si_N(0)", "Sommerfeld_factor_at_300_K": 14.0, "coefficient_at_300_K_cm³_per_s": 1.1e-16, "cross_section_cm²": {"150 K": 3.2e-24, "450 K": 3.1e-23}, "its_activation_energy_near_300_K_eV": 0.06}}, "hole_capture": {"reaction": "O_N–Si_N(0) + h⁺ → O_N–Si_N(+1)", "centre": "neutral", "energy_released_eV": {"HSE06": 2.02, "DD-r²SCAN": 2.68, "HISS": 2.61, "r²SCAN": 1.48}, "barrier_on_the_curves_eV": {"r²SCAN": 0.05}, "Marcus's_barrier_eV": {"HSE06": 0.12, "DD-r²SCAN": 0.33, "HISS": 0.24, "r²SCAN": 0.02}, "emitted_light_eV": {"HSE06": 0.83, "DD-r²SCAN": 1.33, "HISS": 1.15, "r²SCAN": 0.37}, "its_width_at_0_K_eV": {"HSE06": 0.55, "DD-r²SCAN": 0.56, "HISS": 0.57}, "absorbed_light_that_frees_the_carrier_eV": {"HSE06": 3.31, "DD-r²SCAN": 4.02, "HISS": 4.01, "r²SCAN": 2.72}, "direct_multiphonon_cross_section_at_300_K_cm²": {"HSE06": 1.4e-16, "DD-r²SCAN": 8.6e-19, "HISS": 9.5e-18, "r²SCAN": 3.3e-15}, "its_range_among_the_hybrids_in_decades": 2.2, "in_HSE06": {"coupling_eV_per_u½Å": 0.024, "coupling_taken_at": "O_N–Si_N(+1)", "Sommerfeld_factor_at_300_K": 1.0, "coefficient_at_300_K_cm³_per_s": 1.7e-09, "cross_section_cm²": {"150 K": 1.3e-16, "450 K": 1.9e-16}, "its_activation_energy_near_300_K_eV": 0.01}}, "agreement_between_methods": {"the_level_lies": {"in the gap's lower half": "HSE06, DD-r²SCAN, HISS and r²SCAN"}, "the_lower_barrier_on_the_curves_is": {"the hole's": "HSE06, DD-r²SCAN, HISS and r²SCAN"}, "the_electron's_capture_is": {"inverted": "HSE06, DD-r²SCAN, HISS and r²SCAN"}, "the_hole's_capture_is": {"inverted": "HSE06, DD-r²SCAN, HISS and r²SCAN"}, "range_of_λ_among_the_hybrids_as_percent_of_its_mean": 14}, "atoms_in_HSE06": {"orbital_that_takes_the_carrier": "By Löwdin's projections at x = 0.5 and one k-point, which can make like atoms differ, it has 52% on Si1 (mostly p), 10% on N2 (mostly p), 10% on N3 (mostly p) and 6% on Si4 (mostly p), and 1% on the half of the atoms that is furthest from the defect.", "bonds_and_near_distances_that_change_most_Å_from_+1_to_0": ["Si4–Si1 2.758 → 2.351", "Si4–O1 1.844 → 2.086", "Si4–N1 1.720 → 1.807", "Si2–O1 1.709 → 1.653", "Si4–N2 1.727 → 1.766", "Si4–N3 1.726 → 1.765"], "columns": "atom | place at x = 0, in Å from the defect's middle | move to x = 1, in Å | moments at x = 0 and 1, in μB", "nearest_atoms": ["O1 | -0.78 1.14 0.00 | -0.14 -0.08 0.00 | 0.01 0.00", "Si1 | 0.78 -1.14 0.00 | 0.11 0.26 0.00 | 0.45 0.00", "Si2 | -2.17 2.14 -0.01 | -0.04 -0.04 0.00 | 0.00 0.00", "Si3 | -1.27 -0.56 0.00 | 0.05 -0.09 0.00 | 0.06 0.00", "Si4 | 1.00 1.61 0.00 | 0.12 -0.15 0.00 | 0.06 0.00", "Si5 | 1.71 -2.02 1.70 | -0.02 0.04 -0.05 | 0.04 0.00", "Si6 | 1.71 -2.02 -1.69 | -0.02 0.04 0.04 | 0.04 0.00", "N1 | 0.76 3.31 0.00 | -0.02 -0.09 0.00 | 0.00 0.00", "N2 | 1.81 1.17 1.46 | 0.16 0.17 0.09 | 0.07 0.00", "N3 | 1.81 1.17 -1.46 | 0.16 0.17 -0.09 | 0.07 0.00"]}, "curves_in_HSE06": {"columns": "x | Q in u½Å | the cell's energy in eV above its own minimum, of O_N–Si_N(+1) | of O_N–Si_N(0). Brackets mark a point that the curve leaves out, as one charge's electrons are changing their state there or before it, and a dash one that wasn't obtained.", "points": ["-1.35 | -3.81 | 2.634 | 5.168", "-1.04 | -2.93 | 1.434 | 3.789", "-0.72 | -2.04 | 0.636 | 2.721", "-0.38 | -1.07 | 0.160 | 1.840", "0.00 | 0.00 | 0.000 | 1.082", "0.25 | 0.71 | 0.062 | 0.670", "0.50 | 1.41 | 0.243 | 0.330", "0.75 | 2.12 | 0.548 | 0.092", "1.00 | 2.83 | 0.990 | 0.000", "1.32 | 3.72 | 1.769 | 0.186", "1.56 | 4.40 | 2.541 | 0.632", "1.80 | 5.09 | (3.531) | 1.432", "2.04 | 5.77 | – | 2.637"]}, "host_crystal": {"primitive_cell_Å": ["0.0000 0.0000 -2.9061", "3.8027 -6.5865 0.0000", "-7.6055 0.0000 0.0000"], "supercell_matrix": [[0, 2, 1], [0, 1, -1], [-4, -1, 0]], "nearest_image_Å": 13.2, "means_over_directions_in_r²SCAN": {"optical_permittivity": 4.02, "static_permittivity": 7.75, "mean_longitudinal_optical_phonon_meV": 130}, "masses_of_one_band_and_valley_in_HSE06": {"electron": {"density_of_states": 0.71, "harmonic_mean": 0.47}, "hole": {"density_of_states": 1.0, "harmonic_mean": 0.96}}}, "notes_on_the_results": {"notes_with_values_in_HSE06_unless_they_name_another_method": ["O_N–Si_N(+1) is never the lowest charge (a negative U), by at least 0.65 eV: +2 and 0 are equal at 2.53 eV from the valence band's edge, though their lowest states and its own aren't all on one kind of site.", "This O_N–Si_N(0) lies 0.14 eV above the lowest that was found at that charge, which lies on site 2 of N's 2 kinds (3 Si at a mean 1.74 Å in the crystal) and site 2 of N's 2 kinds (3 Si at a mean 1.74 Å in the crystal). The level between the two charges' lowest states, which needs a change of site, is at 1.88 eV from the valence band's edge.", "In the search for starts this pair at +1 lay above its separated parts at every Fermi level, so there it isn't bound, and would last only while they can't move.", "In HISS and r²SCAN the bound on the electron's barrier holds only on this straight line. Two parabolas with the mean relaxation energy would cross at under half that height, so a bent path may be far lower."]}, "run_times": ["HSE06 relaxation and search for lower electronic states in our DFT code, 4 runs (168 atoms): 18 to 25 s each on one H100.", "HSE06 in our DFT code: both charges' relaxations, the points of both curves, and the searches for lower electronic states (168 atoms): 157 s on one H100.", "HSE06 relaxation of the perfect supercell, and band edges in the primitive cell, in our DFT code (168 atoms): 12 s on one H200.", "HSE06 electron–phonon couplings with the band edges in our DFT code (168 atoms): 106 s on one H100.", "DD-r²SCAN in our DFT code: both charges' relaxations, the points of both curves, and the searches for lower electronic states (168 atoms): 184 s on one H100.", "DD-r²SCAN relaxation of the perfect supercell, and band edges in the primitive cell, in our DFT code (168 atoms): 16 s on one H200.", "HISS in our DFT code: both charges' relaxations, the points of both curves, and the searches for lower electronic states (168 atoms): 174 s on one H100.", "HISS relaxation of the perfect supercell, and band edges in the primitive cell, in our DFT code (168 atoms): 27 s on one H200.", "r²SCAN in our DFT code: both charges' relaxations, the points of both curves, and the searches for lower electronic states (168 atoms): 540 s on 32 vCPUs (AMD EPYC 9755).", "r²SCAN relaxation of the perfect supercell, and band edges in the primitive cell, in our DFT code (168 atoms): 9 s on 32 vCPUs (AMD EPYC)."]}